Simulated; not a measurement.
{"step": "SiHCl3* → SiCl3* + H*", "covered_by": "acac*, 5 in the cell, or 3.4 a nm²", "abbreviations": {"acac": "acetylacetonate, C5H7O2"}, "face": "CoSi₂(111)", "about": "Part of a network of reactions for the thermal atomic layer deposition of CoSi2 on itself. The slab was cut from the crystal at rev-vdW-DF2's lattice (a = 5.349 Å), and is 10.7 Å thick, with its lowest 50% of atoms held and Si outermost. In rev-vdW-DF2 it had the lowest surface energy of 18 endings of 9 low-index faces that aren't polar, each in its smallest cell, at chemical potentials midway between those of the film's equilibria with its two neighbouring solids. In rev-vdW-DF2's tests of this slab with Cl, CO and an adatom, a finer k-mesh than the energies' moved an energy of adsorption by up to 0.02 eV (1.6%), a wider cell (where the site was the same) by 0.01 eV (1.2%), and more held layers by 0.09 eV (7.5%), where the percentages are of those energies' mean size.", "method": "Plane-wave PAW DFT in our DFT code. rev-vdW-DF2 made the structures and vibrations, from starts that learned potentials proposed, and r²SCAN+rVV10, optB88-vdW and RPBE are single points on those structures. optB88-vdW is close kin to rev-vdW-DF2, so their agreement shows little. RPBE has no dispersion, so it binds large fragments too weakly, to the slab and to each other. A star marks what is adsorbed. Energies are electronic, with no zero-point energy unless they say so. PET-MAD ran with D3 dispersion. The slab is Co48Si96, with its lowest 72 atoms held, in a cell of 1.49 nm² by 32.5 Å, with a dipole correction. Its k-mesh is 2×2 shifted for structures and 3×3 shifted for energies, which are extrapolated from a Gaussian smearing of 0.2 eV. Each energy had a search for lower electronic states. rev-vdW-DF2's also tested for a magnet, and the other methods have spin only where it found one. In a bond or a structure the slab's atoms are marked (s) and the layer's (l), and z is from the slab's highest atom under the layer alone. Atoms count as bonded within 1.22 times the sum of their covalent radii plus 0.1 Å, and hollows of different stacking aren't told apart. Wavenumbers are with the slab held still, so by the reduced mass the stretch of a bond to one of its atoms is too low, by up to about half where that atom is much the lighter. The layer is held still too, so the stretch of a heavy atom's bond to one of its light atoms can be several times too low. The layer's copies are spectators, and whatever the equation names is added to them. Every structure has that same count, which stay whole on the slab but are arranged anew, and its energy is taken against the layer alone, as its own search arranged it, which needn't be the lowest way. What is added can squeeze the spectators into the rest of a small cell, which can cost more than on a wide face at this coverage. Only a metal atom that is added, bare or in a complex, may bond to spectators, and not if one of its ligands is their like. Any other bond to one counts as another species, and so as another step. Whether such a layer would form, or last at a process's temperature, isn't tested here. Each reactant and product is at its lowest found, in a cell of its own with the whole layer. But SiHCl3* was sought by landing the free molecule, so a lower form may lie behind a barrier. A path may pass through such a form, and the values still count from the given one.", "the_layer_alone_in_rev-vdW-DF2": {"copies_by_their_bonds": {"O to 1 Si (×2)": 5}}, "search": "The learned potential PET-MAD began 18 scans and 40 guesses with the bonds half made, tried tops in 144 further arrangements of the spectators, and refined the lowest. DFT tried 3 of its lowest paths, and a lower one may exist. Moves between sites, of the spectators too, are taken to be faster than the step.", "known_errors": ["Against 15 barriers of small molecules on Ru, Rh, Ir and NiAl, derived from measurements (three are those of functionals that match molecular beams, one of them RPBE), the mean absolute error was 0.41 eV (46% of the mean size) in rev-vdW-DF2, 0.50 (55%) in r²SCAN+rVV10, 0.35 (39%) in optB88-vdW and 0.16 (18%) in RPBE. On average rev-vdW-DF2 put the 7 from the gas 0.56 eV (77%) too low, the 5 splittings on the surface 0.29 eV (31%) too low and the 3 recombinations 0.28 eV (22%) too high. In rev-vdW-DF2, 29 differences between them of over 0.2 eV (0.87 on average) were 58% off, and 86% had the right sign. So rev-vdW-DF2 missed our pass mark (0.2 eV and 25%, with differences under 50% off and 85% right in sign). RPBE met it. Trends between faces are barely tested. No measured case had a halogen, a precursor or a large ligand, or was on Mo or a silicide.", "That check is of clean faces. Among spectators only two values were checked, water's binding among O on Ru and CO's barrier to burning among O on Rh (with 0.44 of a layer, against the measured 0.5), and the mean absolute error was 0.18 eV (20% of the mean size) in rev-vdW-DF2, 0.33 (37%) in r²SCAN+rVV10, 0.18 (21%) in optB88-vdW and 0.27 (30%) in RPBE. These are too few for a pass.", "A lower arrangement may exist. A fragment that is no step's reactant has seldom had such a start.", "Of 161 random states and tops on covered faces, a search twice as long from another seed found one lower by over 0.1 eV for 29 (18%), by 1.12 eV at most, and only a higher one for 25. It found one for 1 of the 2 that had none.", "In 14 random cases with no spin in the narrower cells, VASP's r²SCAN+rVV10 gave the saddles' heights over their two ends within 0.008 eV of this program's on average (1.0% of their mean size), and 0.04 eV at worst."], "outcome": "The top is a saddle that was converged on DFT's forces, with a negative curvature along its mode. DFT relaxations from its two sides gave the structures before and after it. Those could stop at 0.05 eV/Å, so either may be a shelf and no true minimum.", "top_above_the_reactants_eV": {"covered": {"rev-vdW-DF2": 2.14, "r²SCAN+rVV10": 2.34, "optB88-vdW": 2.12, "RPBE": 2.98, "range": "0.86 eV, 36% of their mean size (0.22 eV without RPBE)"}, "clean": {"rev-vdW-DF2": 0.6, "r²SCAN+rVV10": 0.54, "optB88-vdW": 0.7, "RPBE": 0.72}}, "top_above_the_free_molecule_eV": {"covered": {"rev-vdW-DF2": 1.82, "r²SCAN+rVV10": 2.0, "optB88-vdW": 1.65, "RPBE": 3.18, "range": "1.53 eV, 71% of their mean size (0.35 eV without RPBE)", "signs": "agree"}, "clean": {"rev-vdW-DF2": 0.21, "r²SCAN+rVV10": 0.14, "optB88-vdW": 0.2, "RPBE": 0.95}}, "rates": {"about": "By transition-state theory, at kT/h over the highest in free energy of the top and the two sides, with no tunnelling, diffusion or count of equivalent paths. Where two fragments meet, a constant is per site, and is to be multiplied by both coverages. The adsorbate's atoms vibrate harmonically on a rigid slab, with imaginary modes and those under 50 cm⁻¹ raised to that, which understates the entropy of what is loosely bound. They leave out the layer's own vibrations and the entropy of its arrangements. The products apart have no energy here, so no rise to them is counted.", "°C": [200, 300, 400], "forward": {"rev-vdW-DF2_zero_point_change_to_the_top_eV": -0.14, "rev-vdW-DF2_prefactor_over_the_top_at_300_°C_per_s": "1.2e+12", "log10_rate_constant_per_s": {"rev-vdW-DF2": [-9.3, -5.5, -2.8], "r²SCAN+rVV10": [-11.5, -7.3, -4.4], "optB88-vdW": [-9.0, -5.3, -2.7], "RPBE": [-18.2, -12.9, -9.1], "range": [9.2, 7.6, 6.4], "range_without_RPBE": [2.5, 2.0, 1.7]}}, "from_the_gas": {"about": "Of an ideal gas that is trapped at every collision, and then either leaves or takes this step, on 15 sites a nm². It assumes a free way to where the path begins, which may be a ready hole in the layer, so the real chance may be orders of magnitude lower.", "collisions_per_site_and_s_at_10_Pa": [6900.0, 6300.0, 5800.0], "log10_chance_per_collision_if_the_way_in_is_free": {"rev-vdW-DF2": [-22.4, -19.0, -16.6], "r²SCAN+rVV10": [-24.3, -20.6, -17.9], "optB88-vdW": [-20.6, -17.5, -15.3], "RPBE": [-36.9, -31.0, -26.8], "range": [16.3, 13.5, 11.5], "range_without_RPBE": [3.7, 3.1, 2.6]}}}, "in_rev-vdW-DF2": {"apart": {"SiHCl3*": "it lies clear of the slab", "H*": "H to 1 Co"}, "along_the_path": {"before": {"eV_against_the_top_on_the_structures_mesh": -2.12, "parting_Si2–H3_Å": 1.47, "bonded": "it lies clear of the slab"}, "top": {"eV_against_the_top_on_the_structures_mesh": 0.0, "parting_Si2–H3_Å": 2.08, "bonded": "no bond to the slab"}, "after": {"eV_against_the_top_on_the_structures_mesh": -1.25, "parting_Si2–H3_Å": 4.31, "bonded": "H to 1 Si"}}, "at_the_top": {"bonds_to_the_slab_Å": "none, and the nearest contact is 2.03 Å", "own_bonds_Å": {"Cl1–Si2": 2.14, "Si2–Cl4": 2.16, "Si2–Cl5": 2.14}, "bader_charge_e": -0.52, "bader_charges_e": {"Cl1": -0.73, "Si2": 1.82, "H3": -0.16, "Cl4": -0.72, "Cl5": -0.73}, "work_function_eV": {"the_layer_alone": 3.07, "with_it": 4.18}, "wavenumbers_cm-1": "1101i 43 71 75 77 105 116 167 183 232 414 420 448 748 882", "to_the_nearest_spectators_Å": ["Si2–H(l) 2.33", "Cl4–H(l) 2.37", "Si2–H(l) 2.60"], "structure_Å": "Cl1 0.00 0.00 5.02; Si2 0.11 1.97 4.18; H3 0.32 2.10 2.12; Cl4 1.39 2.86 5.68; Cl5 -1.67 2.94 4.86; H(l) -0.02 3.86 2.82; H(l) 3.27 2.98 4.23; H(l) -1.60 1.07 2.44"}}, "notes": ["Some of the clean face's values are from a cell of another width.", "In RPBE the reactant lies above the free molecule at this structure, so barriers and rates from that state mean little there."], "doubts": ["Some of these results are doubtful; see the notes after them."], "notes_on_the_results": {"doubts": ["H*, with the layer, moves an atom of the slab by about 1.4 Å, so it doesn't simply lie on the face as that was cut.", "The top is taken against the reactant's rearranged layer too.", "Past the top one product has yet to bond to the surface. DFT didn't follow the rest of the way, so the barrier may be too low."]}, "run_times": ["a search for a fragment's layers with the learned potential PET-MAD (270 atoms): 12,859 s on 16 vCPUs (AMD EPYC).", "anneals by molecular dynamics, and relaxations with a learned potential, and not DFT (214 atoms): 112 s on one shared H100.", "relaxations with a learned potential, and not DFT (214 atoms): 5 s on one shared H100.", "rev-vdW-DF2 relaxation of a slab in our DFT code, 5 runs (214 atoms): 685 to 1,142 s each on 16 vCPUs (AMD EPYC, Intel Xeon).", "rev-vdW-DF2 single point on a slab in our DFT code, with a search for lower electronic states, 3 runs (214 to 219 atoms): 376 to 616 s each on 32 vCPUs (AMD EPYC, Intel Xeon).", "a search for a fragment's poses with the learned potential PET-MAD (149 atoms): 707 s on 16 vCPUs (AMD EPYC).", "a search for a step's saddles with the learned potential PET-MAD, 2 runs (149 to 219 atoms): 3,490 to 8,063 s each on 16 vCPUs (AMD EPYC).", "a search for a fragment's poses among spectators with the learned potential PET-MAD (219 atoms): 1,355 s on 16 vCPUs (Intel Xeon).", "rev-vdW-DF2 search for a saddle and its ends in our DFT code, with the learned potential PET-MAD choosing the steps (219 atoms): 3,926 s on 16 vCPUs (Intel Xeon).", "r²SCAN+rVV10 single point on a slab in our DFT code, with a search for lower electronic states, 3 runs (214 to 219 atoms): 206 to 356 s each on 32 vCPUs (AMD EPYC).", "optB88-vdW single point on a slab in our DFT code, with a search for lower electronic states, 3 runs (214 to 219 atoms): 64 to 90 s each on 32 vCPUs (AMD EPYC).", "RPBE single point on a slab in our DFT code, with a search for lower electronic states, 3 runs (214 to 219 atoms): 63 to 85 s each on 32 vCPUs (AMD EPYC, Intel Xeon).", "rev-vdW-DF2 single point on a slab in our DFT code, with a search for lower electronic states, 2 runs (214 atoms): 64 to 65 s each on 16 vCPUs (AMD EPYC).", "rev-vdW-DF2 force constants of an adsorbate by finite differences in our DFT code (219 atoms): 991 s on 16 vCPUs (AMD EPYC)."]}